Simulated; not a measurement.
{"formula": "KTi2SbO6", "space_group": "C2/c", "property": "Bader charges", "method": {"name": "r²SCAN, with Bader's analysis of the density", "program": "our DFT code", "known_error": "In our tests on over 100 crystals, our DFT code's and VASP's mean charges of an element differed by 0.01 e in the median, and by about 0.3 e at most, in perchlorates, where our DFT code's match a calculation with all the electrons."}, "notes": ["Sites are numbered by element in the order of the structure's list, and are given only where an element's atoms differ by 0.05 e or more.", "A Bader charge is not an oxidation state: in a salt it's usually smaller, and in an alloy it also counts how the atoms share the space.", "Our own script averages the atoms' charges, and gives any maximum of the density on a bond between two like atoms of a non-metal or metalloid to those atoms.", "The values leave out spin–orbit coupling.", "The remaining notes are on the crystal's structure and ground state.", "In a wide-gap oxide of Ti, V, Nb, Ta, Mo or W, the gap in r²SCAN is typically 0 to 15% below the measured edge of absorption, by our tests."], "structure": {"cell": {"a": 11.335, "b": 9.952, "c": 6.132, "beta": 108.01}, "sites": [["K", "4e", 0, 0.094, 0.25], ["Ti", "8f", 0.2339, 0.4025, 0.2332], ["Sb", "4e", 0, 0.696, 0.25], ["O", "8f", 0.1073, 0.1645, 0.681], ["O", "8f", 0.119, 0.2834, 0.1045], ["O", "8f", 0.2225, 0.4737, 0.5072]], "relaxed_in": "r²SCAN", "starting_structure": "a calculated one from the Alexandria database"}, "values": {"mean_charges_e": {"K": 0.86, "Ti": 2.25, "Sb": 2.0, "O": -1.23}, "charges_of_unlike_sites_e": {"O1": -1.26, "O2": -1.19, "O3": -1.23}, "mean_basin_volumes_Å3": {"K": 18.5, "Ti": 8.6, "Sb": 21.9, "O": 17.8}}, "ground_state": {"method": "r²SCAN", "program": "our DFT code", "energy_above_hull_meV_per_atom": 76, "magnetic_order": "none"}, "run_times": {"this_property": ["Our DFT code, r²SCAN single point with Bader charges (20 atoms, 120 k-points): 7 s on 16 vCPUs (AMD EPYC)."]}}